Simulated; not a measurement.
{"formula": "ErPaV2O8", "space_group": "I-4", "property": "magnetic ground state among collinear orders", "method": {"name": "r²SCAN", "program": "our DFT code", "known_error": "On insulators without a U in our tests, it told rightly whether a magnet has a net moment or is an antiferromagnet in 124 of 135, missed measured ordered moments by 0.4 μB on average, and gave an order to 9 of 22 that really have none. Its competing phases and elements may have used any of our builds. Put on one zero, their energies agreed within 0.13 meV per atom in nine of ten, but about one magnetic run in fifty ended in another state."}, "notes": ["The moments are spins alone, and a site's is that within a sphere whose radius is about 0.4 of its atom's shortest bond.", "A label such as V1 counts that element's sites, in the structure's order.", "The values with spin–orbit coupling rest on a further run, with no atom moved and the spins started along c. All the others leave it out. That run, and the one without it on the same k-points, are VASP's in r²SCAN, since our DFT code can't add it with our PAW files that hold 4f electrons in the core. VASP's hold them there too.", "Few compounds of Pa have been made, so a missing competing phase is likelier than usual.", "Er is calculated as trivalent, with its 4f electrons held in the core, so their moment and levels are left out. Its PAW file is pslibrary's, regenerated with an added f projector that was set by agreement with VASP.", "The ground state's values with spin–orbit coupling are our DFT code's without it, plus the changes that VASP finds in r²SCAN, since our DFT code can't add it with our PAW files that hold 4f electrons in the core."], "caution": "Some of these results are doubtful; see the notes after them.", "structure": {"cell": {"a": 5.077, "c": 10.908}, "sites": [["Er", "2a", 0, 0, 0], ["Pa", "2c", 0, 0.5, 0.25], ["V", "2b", 0, 0, 0.5], ["V", "2d", 0, 0.5, 0.75], ["O", "8g", 0.1636, 0.2595, 0.4172], ["O", "8g", 0.1658, 0.7631, 0.8296]], "relaxed_in": "r²SCAN", "starting_structure": "a calculated one from the Alexandria database"}, "values": {"magnetic_order_without_4f_moments": "ferromagnetic", "kind_of_order_is_decided_in_this_method": true, "net_moment_without_4f_moments_μB_per_formula_unit": 2.0, "magnetisation_without_4f_moments_T": 0.17, "site_moments_without_4f_moments_μB": {"Pa": 0.14, "V1": 0.71, "V2": 0.71}, "with_spin_orbit": {"sizes_of_spin_moments_without_4f_moments_μB": {"V": 0.7}, "net_spin_moment_without_4f_moments_μB_per_formula_unit": 1.99}, "without_it_on_the_same_k_points": {"sizes_of_spin_moments_without_4f_moments_μB": {"V": 0.71}, "net_spin_moment_without_4f_moments_μB_per_formula_unit": 2.0}, "list_of_orders": [{"order": "parallel spins", "energy_meV_per_magnetic_atom": 0}, {"order": "spins opposed in 1/4 of the V1–V2 pairs at 3.73 Å, half of the V2–V2 pairs at 5.08 Å and half of the V1–V2 pairs at 6.30 Å", "energy_meV_per_magnetic_atom": 7.1}, {"order": "spins opposed in 1/4 of the V1–V2 pairs at 3.73 Å, half of the V2–V2 pairs at 5.08 Å and 3/4 of the V1–V2 pairs at 6.30 Å", "energy_meV_per_magnetic_atom": 8.3}, {"order": "spins opposed in all of the V1–V2 pairs at 3.73 Å, none of the V2–V2 pairs at 5.08 Å and all of the V1–V2 pairs at 6.30 Å", "energy_meV_per_magnetic_atom": 13.1}]}, "ground_state": {"method": "r²SCAN", "program": "our DFT code", "energy_above_hull_meV_per_atom": 60}, "notes_on_the_results": {"notes": ["By their coarse meshes of k-points, the list's energies can be several meV off.", "This is the lowest state found from nine collinear starts. The list's distances and energies, per V, are from rougher runs with fewer k-points, on the structure relaxed from parallel spins. With the full k-points, and relaxed only where that promised a gain, the best other state of short period (spins opposed in 1/4 of the V1–V2 pairs at 3.73 Å, half of V2–V2 at 5.08 Å and 3/4 of V1–V2 at 6.30 Å) lies 8.3 meV per V higher. An order that turns over less often, as with two layers up and two down, or unevenly, as with one spin in four, lies closer to parallel spins, at +7.1 meV per V in the rougher runs, but isn't counted as the best other state. The list leaves out further states, from +8.4 up.", "The ground state's band edges weren't searched for again with spin–orbit coupling, so its gap with that may be too wide.", "Without a U, the gap in r²SCAN of a compound with moments on an open d shell can be several times too narrow."]}}